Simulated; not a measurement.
{"formula": "BaSr3Ti4O12", "space_group": "P4/mmm", "property": "point defect", "of": {"defect": "Ti vacancy", "site": ["Ti", "2h", 0.5, 0.5, 0.1288]}, "method": {"name": "HSE06 supercell at one k-point, with the atoms held where r²SCAN left them after a search in PBEsol, and corrected for its size", "program": "VASP 6.6.1, with our DFT code for the band gap and the permittivities, and pydefect 0.10.1 for the correction", "known_error": "This sort of defect wasn't checked systematically, but donors' levels deeper than 0.1 eV were 0.3 eV from measured ones on average, and anion vacancies' 0.5 eV."}, "notes": ["At a charge of −2 or above, the vacancy's holes can bond the anions around it in many ways. So further starting structures brought those anions together, or moved one towards the empty site. The most promising new structures, if any, were also relaxed in r²SCAN, and count where it finds them clearly lower. A still lower one isn't ruled out.", "Only the nearest neighbours are listed, so longer bonds may be left out.", "In such a compound of Ti, HSE06's gap may be too wide as well as too narrow, and the levels' depths err with it.", "The remaining notes are on the crystal's structure and ground state.", "The gap in r²SCAN is typically 20 to 30% too narrow, by our tests."], "caution": "Some of these results are doubtful; see the notes after them.", "values": {"host_band_gap_eV": 3.29, "stable_charges": [2, 1, 0, -4], "transition_levels": [{"charges": "+2/+1", "above_valence_band_eV": 0.74, "below_conduction_band_eV": 2.54}, {"charges": "+1/0", "above_valence_band_eV": 1.04, "below_conduction_band_eV": 2.25}, {"charges": "0/-4", "above_valence_band_eV": 1.28, "below_conduction_band_eV": 2.01}]}, "structure": {"cell": {"a": 3.929, "c": 15.716}, "sites": [["Ba", "1a", 0, 0, 0], ["Sr", "1b", 0, 0, 0.5], ["Sr", "2g", 0, 0, 0.2524], ["Ti", "2h", 0.5, 0.5, 0.1288], ["Ti", "2h", 0.5, 0.5, 0.3762], ["O", "1c", 0.5, 0.5, 0], ["O", "1d", 0.5, 0.5, 0.5], ["O", "2h", 0.5, 0.5, 0.2522], ["O", "4i", 0, 0.5, 0.1305], ["O", "4i", 0, 0.5, 0.3762]], "relaxed_in": "r²SCAN", "starting_structure": "a calculated one from the Materials Project"}, "ground_state": {"method": "r²SCAN", "program": "our DFT code", "energy_above_hull_meV_per_atom": 4, "magnetic_order": "none"}, "notes_on_the_results": {"notes": ["By its imaginary polar vibration the perfect crystal would distort at 0 K, and these numbers are for the undistorted form.", "Charges from +2 to −4 were calculated, in a supercell of 100 atoms whose images lie 8.8 Å apart. There, at one mean-value k-point, away from Γ, VASP relaxed 53 defect structures with PBEsol, and then, with r²SCAN, the best at each charge that the defect held. A relaxation stops, often at its first step in the second functional, once it is predicted to gain under 4 meV more in the first or 8 meV in the second, and that gain is counted. One that runs out of steps may have up to 50 meV left. The size correction (after Kumagai and Oba) uses a static permittivity taken as over 200. In our DFT code's perturbation theory with r²SCAN a polar vibration is imaginary, at 133i cm⁻¹, so the crystal has no static permittivity of its own, and that vibration is taken as real and very soft. Of two sites it is on the one that is lowest at a charge of −4, by 0.41 eV in PBEsol. Its other charges were started only there, and on another site its levels may differ.", "VASP then ran HSE06 on eight of the defect's structures and on the perfect cell, with the atoms held. Those are the states that were stable in r²SCAN or might become so, and the hybrid hasn't tested any other charge. The valence-band top is the perfect cell's highest level, moved by r²SCAN's step from its k-point to the true top, and the gap of 3.3 eV is HSE06's by our DFT code.", "As the Fermi level rises through the gap, the defect's charge goes from +2 to +1, then 0, then −4. (+2/+1) lies 0.74 eV above the valence-band top and 2.54 eV below the conduction-band bottom. (+1/0) lies 1.04 eV above the valence-band top and 2.25 eV below the conduction-band bottom. (0/−4) lies 1.28 eV above the valence-band top and 2.01 eV below the conduction-band bottom. It takes more than one electron at once (negative U), and there the charge −1 lies 0.15 eV higher, −2 lies 0.64 eV higher and −3 lies 0.46 eV higher.", "Counting from the valence-band top, the study from r²SCAN's energies, in the same gap, has (+2/+1) at 0.55 eV; (+1/0) at 1.08 eV; (0/−4) at 1.19 eV.", "At a charge of −4, its 6 nearest O (at first 1.94 to 2.02 Å away) move about 0.15 Å outwards. At a charge of 0, one O atom nearby moves 1.5 Å, and then has 2 O at 1.46 Å. At a charge of +1, with one unpaired electron and 89% of the atoms' spin on three O, one O atom nearby moves 1.5 Å towards the site, and then has 2 O at 1.36 Å. At a charge of +2, one O atom nearby moves 1.6 Å, and then has 2 O at 1.37 to 1.59 Å, while one other O atom moves 1.1 Å, and 4 atoms have between them formed 2 O–O bonds of 1.38 Å.", "At a charge of +1, HSE06 leaves a force of 1.3 eV/Å, net of any in the perfect cell, on an atom, so that state might gain up to some tenths of an eV by relaxing."]}, "run_times": {"this_property": ["Our DFT code, r²SCAN single point (20 atoms, 32 k-points): 9 s on 4 vCPUs (AMD EPYC).", "Our DFT code, HSE06 single point with band energies (20 atoms, 36 k-points, bands at 1 k-point): 37 s on 16 vCPUs (AMD EPYC).", "Our DFT code, r²SCAN single point with band energies (20 atoms, 98 k-points, bands at 4 k-points): 14 s on 4 vCPUs (AMD EPYC).", "Our DFT code, r²SCAN DFPT Γ-point phonons, permittivity and Born charges with their ground state (20 atoms, 64 k-points, further k-points of its own for the field's response): 61 s on 16 vCPUs (AMD EPYC).", "pydefect, finite-size charge corrections, 61 runs: 2 to 8 s each on 4 vCPUs, summing to 2.9 min.", "Its runs, timed or not, include those on the perfect crystal, and the semilocal search for the defect's structures."]}}